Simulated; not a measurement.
{"material": "amorphous SiO₂/largely crystalline HfO₂ with an oxide layer of 50% Nd and 50% Sc, at 3.6×10¹⁴ cations/cm²", "family": "thinner and thicker dipole layers between amorphous silica and largely crystalline hafnia", "design": {"dopant": "Sc", "codopant": "Nd", "share": 50, "cations": 4}, "added_cations_1e14_per_cm2": {"Nd": 1.81, "Sc": 1.81}, "method": "Learned potentials made this structure. NEP89 quenched the two films, and PET-MAD relaxed them, and then, with every mass set to 25 u, melted the middle of the stack at 5000 K, held it at 3200 K for 4.5 ps, cooled it to 1400 K in 9 ps and then to 100 K, and relaxed it. r²SCAN in our DFT code at 500 eV (PAW, Γ point, dipole correction) then relaxed it for up to 12 steps, towards 0.12 eV/Å. Atoms tagged 0 stayed where the potentials put them, and those tagged 2 moved as one body. The undoped stacks' and crystalline oxides' values were calculated beforehand in our DFT code, with the same PAW files. A threshold shift is the vacuum step of a blank, which is the same stack with a layer of HfO₂, less this stack's. The learned potential is poor for open 4f shells, so it melted La in place of Nd, and only the DFT relaxation tells the two apart. There Nd is trivalent, with its 4f electrons held in the core, so their levels are left out of the gap. The blank's layer has as many cations as this one. What HSE06 adds to the blank is taken from a blank with eight. No cell was tested for whether bonds still join the silica to the hafnia.", "check_against_measurements": "At this dose the method failed its check. With La, Al and Y, mean shifts from the blank were 0.165 V off, where predicting no shift gives 0.166, though the three came out in the measured order. From the stack with no layer, which wasn't the check's zero, they were 0.05 V off. The measured values were interpolated or scaled from other doses, and the other elements and quantities are unchecked at this one. No measured shift was compared for Nd. Measured with Sc alone, in other stacks: −0.05 V for a whole film of its oxide, with fixed charge taken out (Adachi et al., ECS Transactions 11(4), 157, 2007).", "limits": "There is no silicon channel, gate metal or fixed charge, and the layer was put at the interface by hand. The potentials have no explicit long-range electrostatics. PET-MAD's energies favour large dipoles more than r²SCAN's do, so it probably exaggerates differences between layers. The slab's free faces can set its gap. The melt's height is fixed by an assumed volume for each oxide, which the added thickness mostly repeats.", "note": "This is one small glass. Its step scatters from glass to glass by 0.6 to 1.2 V, depending on the layer, so only the mean of many is a prediction. A state's shares are as our DFT code divides it among the atoms, and another division would give other shares.", "caution": "Some of these results are doubtful; see the notes after them.", "zero_of_the_shifts": "The blank only adds HfO₂ to HfO₂, which should shift nothing, yet its vacuum step lies 0.21 ± 0.05 V from that of the stack with no layer, for an unknown cause. So the zero of these shifts is unsure by about that much, and those from the blank were mostly more negative than the measured ones.", "threshold_shift_of_all_cells_V": {"mean": -0.239, "standard_error": 0.07, "cells": 127, "mean_from_the_stack_with_no_layer": -0.028}, "r2SCAN": {"vacuum_step_hafnia_less_silica_eV": -2.17, "slab_gap_eV": 3.748, "highest_filled_state_shares": {"Si": 0.03, "O": 0.94, "Hf": 0.02, "Sc": 0.0, "Nd": 0.0}, "lowest_empty_state_shares": {"Si": 0.0, "O": 0.4, "Hf": 0.6, "Sc": 0.0, "Nd": 0.0}, "threshold_shift_V": 0.427, "largest_force_left_eV_per_angstrom": 1.843, "dopants": {"Nd": {"effective_coordination_number": 5.11, "oxygen_bond_angstrom": 2.363, "share_of_its_oxygens_on_Si": 0.3, "share_of_its_oxygens_on_Hf": 0.8}, "Sc": {"effective_coordination_number": 4.43, "oxygen_bond_angstrom": 2.092, "share_of_its_oxygens_on_Si": 0.6, "share_of_its_oxygens_on_Hf": 0.5}}, "Si_O_Si_bridges": 42, "oxygens_on_one_Si": 12, "O_O_bonds": 0}, "structure_from_the_learned_potentials": {"cell_angstrom": [10.5, 10.5, 28.0], "elements": "Si O O O O O O Si O Si O O Si O Si Si O O O O O O O Si O Si Si Si O Si O O Si O Si O O O Si Si O O O O O O Si Si O O O O O O Si Si O O O O O Si Si O O O O Si O Si O Si O Hf Hf O Hf Hf Hf O O Hf Hf O O Hf Hf O Hf O O O O O O O Hf O Hf Hf O O O Hf O O O O O O Hf O O Hf O O O Hf O O O Hf O O O Hf O Hf O O O O O O O Hf Hf O Hf Hf O O O O O Sc Sc O O Nd O O Nd O", "tags": "0001010101010001011001101010100111000001011010011110001100101100101111101222212122212212112121222111122122112211111112222221122111212121122121111111111111", "positions_angstrom": [[4.192, 7.309, 6.342], [10.113, 2.678, 7.018], [5.676, 0.878, 5.22], [4.421, 5.071, 12.018], [7.445, 2.252, 6.726], [3.667, 8.042, 12.68], [2.158, 2.069, 6.497], [5.144, 8.344, 12.067], [2.629, 6.923, 6.115], [2.315, 1.664, 12.825], [1.363, 6.406, 8.443], [2.195, 5.738, 10.761], [7.486, 5.762, 8.677], [6.693, 7.176, 8.564], [5.198, 10.013, 6.04], [8.419, 0.284, 9.859], [8.448, 8.192, 6.476], [7.636, 5.57, 10.232], [8.503, 8.319, 12.018], [10.499, 6.681, 6.075], [5.989, 3.708, 5.353], [3.7, 3.52, 10.054], [0.211, 7.702, 10.463], [3.377, 1.341, 7.293], [7.703, 6.683, 18.01], [1.363, 6.176, 6.815], [0.319, 10.024, 13.933], [5.959, 2.256, 6.103], [5.392, 9.902, 12.47], [1.162, 3.162, 7.179], [6.44, 9.789, 7.061], [8.424, 5.869, 12.725], [0.801, 6.228, 10.021], [9.672, 10.27, 10.787], [8.837, 1.728, 7.323], [5.156, 6.067, 5.983], [8.263, 9.516, 8.879], [6.666, 4.734, 7.723], [5.213, 7.354, 9.18], [0.683, 3.744, 14.002], [4.788, 8.552, 5.436], [5.416, 2.049, 12.081], [4.66, 5.89, 9.609], [4.737, 2.256, 7.203], [7.014, 0.479, 10.618], [1.644, 3.34, 8.734], [6.424, 5.077, 6.129], [6.316, 0.696, 12.057], [7.477, 0.793, 13.13], [0.382, 8.904, 12.745], [9.483, 0.08, 14.536], [8.926, 6.031, 7.993], [8.643, 1.626, 8.931], [3.774, 10.405, 6.709], [8.661, 4.972, 11.362], [7.855, 7.344, 13.165], [4.245, 7.67, 7.94], [7.83, 5.786, 5.628], [5.169, 8.324, 10.448], [1.404, 4.589, 6.492], [9.852, 3.284, 13.225], [9.946, 8.779, 11.432], [8.938, 6.659, 6.483], [8.978, 0.225, 6.711], [10.067, 2.106, 17.978], [2.813, 1.052, 8.79], [10.15, 5.173, 10.631], [2.573, 2.388, 9.745], [2.266, 1.712, 11.184], [3.688, 5.061, 10.576], [6.24, 7.372, 12.785], [8.029, 9.513, 7.269], [7.726, 1.479, 18.771], [9.712, 1.561, 22.353], [4.464, 9.394, 21.252], [0.965, 7.955, 22.776], [6.213, 1.559, 22.353], [6.026, 3.817, 12.626], [9.712, 6.81, 22.352], [4.852, 1.303, 17.955], [2.714, 8.278, 20.959], [7.962, 9.397, 21.255], [2.713, 6.807, 22.349], [2.094, 3.208, 13.288], [0.96, 5.514, 22.718], [0.963, 4.144, 21.25], [9.533, 5.824, 18.571], [7.958, 5.517, 22.725], [3.042, 0.617, 18.623], [0.969, 9.896, 18.948], [7.964, 2.709, 22.779], [1.321, 9.291, 15.036], [6.213, 3.03, 20.964], [2.874, 9.934, 17.03], [7.964, 7.958, 22.78], [4.462, 7.955, 22.778], [7.962, 4.147, 21.253], [7.803, 3.63, 11.638], [8.649, 1.928, 14.188], [6.279, 0.052, 18.638], [8.01, 9.475, 19.165], [2.713, 3.027, 20.958], [4.461, 2.706, 22.778], [4.324, 8.402, 17.22], [7.958, 0.268, 22.728], [9.701, 0.308, 20.768], [6.25, 9.197, 17.074], [4.494, 9.495, 19.143], [0.965, 2.706, 22.777], [2.708, 0.303, 20.767], [9.534, 0.323, 18.675], [10.206, 7.289, 17.409], [4.778, 6.587, 17.902], [2.896, 5.618, 18.51], [2.188, 2.209, 18.067], [0.956, 4.8, 18.983], [7.807, 1.794, 16.051], [0.964, 9.394, 21.251], [9.712, 8.282, 20.964], [6.208, 0.307, 20.768], [0.96, 0.265, 22.72], [4.463, 4.145, 21.251], [2.71, 5.553, 20.766], [1.018, 0.79, 13.211], [8.015, 4.374, 19.191], [6.213, 6.807, 22.352], [6.207, 5.556, 20.766], [6.2, 5.336, 18.586], [9.632, 9.706, 17.024], [4.755, 4.215, 14.377], [4.463, 0.264, 22.723], [3.469, 0.92, 13.703], [6.214, 8.28, 20.964], [4.43, 4.408, 19.175], [9.701, 5.557, 20.767], [8.224, 3.0, 17.536], [1.011, 8.828, 17.112], [9.713, 3.031, 20.964], [2.713, 1.558, 22.35], [0.972, 3.478, 17.19], [4.463, 5.513, 22.722], [6.422, 3.977, 17.164], [9.582, 4.505, 17.097], [7.032, 3.223, 14.201], [2.41, 7.506, 17.873], [3.258, 9.43, 14.088], [8.184, 8.205, 16.668], [3.985, 8.062, 15.32], [2.569, 4.717, 16.806], [3.219, 5.814, 14.074], [8.066, 7.684, 14.735], [1.033, 5.289, 14.235], [5.324, 2.551, 15.676], [0.523, 2.846, 15.377]]}, "structure_after_r2SCAN": {"cell_angstrom": [10.5, 10.5, 28.0], "elements": "Si O O O O O O Si O Si O O Si O Si Si O O O O O O O Si O Si Si Si O Si O O Si O Si O O O Si Si O O O O O O Si Si O O O O O O Si Si O O O O O Si Si O O O O Si O Si O Si O Hf Hf O Hf Hf Hf O O Hf Hf O O Hf Hf O Hf O O O O O O O Hf O Hf Hf O O O Hf O O O O O O Hf O O Hf O O O Hf O O O Hf O O O Hf O Hf O O O O O O O Hf Hf O Hf Hf O O O O O Sc Sc O O Nd O O Nd O", "tags": "0001010101010001011001101010100111000001011010011110001100101100101111101222212122212212112121222111122122112211111112222221122111212121122121111111111111", "positions_angstrom": [[4.192, 7.309, 6.342], [10.113, 2.678, 7.018], [5.676, 0.878, 5.22], [4.564, 5.076, 12.129], [7.445, 2.252, 6.726], [3.804, 8.49, 12.586], [2.158, 2.069, 6.497], [5.26, 8.79, 11.906], [2.629, 6.923, 6.115], [1.92, 2.05, 12.591], [1.363, 6.406, 8.443], [2.299, 5.765, 10.759], [7.486, 5.762, 8.677], [6.693, 7.176, 8.564], [5.198, 10.013, 6.04], [8.466, 0.291, 9.847], [8.448, 8.192, 6.476], [7.626, 5.19, 10.171], [8.832, 8.204, 11.966], [10.499, 6.681, 6.075], [5.989, 3.708, 5.353], [3.656, 3.455, 10.198], [0.525, 7.873, 10.482], [3.377, 1.341, 7.293], [8.826, 7.606, 17.825], [1.363, 6.176, 6.815], [0.476, 10.336, 13.92], [5.959, 2.256, 6.103], [5.446, 10.353, 12.411], [1.162, 3.162, 7.179], [6.44, 9.789, 7.061], [7.954, 5.955, 12.571], [0.943, 6.349, 10.053], [9.752, 10.311, 10.72], [8.837, 1.728, 7.323], [5.156, 6.067, 5.983], [8.263, 9.516, 8.879], [6.666, 4.734, 7.723], [5.213, 7.354, 9.18], [1.232, 4.389, 14.079], [4.788, 8.552, 5.436], [5.841, 2.485, 12.096], [4.708, 5.908, 9.72], [4.737, 2.256, 7.203], [7.109, 0.528, 10.643], [1.644, 3.34, 8.734], [6.424, 5.077, 6.129], [6.55, 1.058, 12.066], [7.742, 0.986, 13.108], [0.561, 9.235, 12.724], [9.579, 0.032, 14.624], [8.926, 6.031, 7.993], [8.643, 1.626, 8.931], [3.774, 10.405, 6.709], [8.724, 5.051, 11.36], [7.909, 7.553, 13.084], [4.245, 7.67, 7.94], [7.83, 5.786, 5.628], [5.232, 8.488, 10.332], [1.404, 4.589, 6.492], [10.119, 4.053, 14.26], [10.173, 8.899, 11.412], [8.938, 6.659, 6.483], [8.978, 0.225, 6.711], [11.154, 2.933, 17.74], [2.813, 1.052, 8.79], [10.149, 5.485, 10.704], [2.5, 2.391, 9.723], [1.762, 1.72, 11.014], [3.766, 5.009, 10.712], [6.363, 7.91, 12.702], [8.029, 9.513, 7.269], [8.768, 2.421, 18.628], [10.763, 2.483, 22.143], [5.515, 10.316, 21.042], [2.017, 8.877, 22.566], [7.264, 2.481, 22.144], [6.353, 4.235, 12.956], [10.763, 7.732, 22.142], [5.854, 2.158, 17.77], [3.765, 9.2, 20.75], [9.013, 10.319, 21.045], [3.765, 7.729, 22.139], [1.826, 3.659, 12.697], [2.011, 6.437, 22.509], [2.014, 5.066, 21.04], [10.606, 6.644, 18.33], [9.009, 6.439, 22.515], [3.996, 1.402, 18.415], [2.045, 10.851, 18.791], [9.015, 3.631, 22.569], [1.763, 9.94, 14.869], [7.265, 3.952, 20.754], [3.805, 10.804, 16.742], [9.016, 8.88, 22.57], [5.514, 8.878, 22.568], [9.013, 5.069, 21.043], [8.469, 3.642, 12.118], [8.828, 2.405, 14.086], [7.335, 0.971, 18.372], [8.984, 10.398, 18.988], [3.764, 3.949, 20.748], [5.512, 3.628, 22.568], [5.261, 9.272, 16.972], [9.009, 1.19, 22.518], [10.752, 1.23, 20.558], [7.176, 10.055, 16.804], [5.508, 10.423, 18.917], [2.017, 3.628, 22.567], [3.76, 1.225, 20.557], [10.534, 1.182, 18.473], [11.503, 7.946, 17.202], [5.834, 7.478, 17.673], [3.941, 6.585, 18.386], [3.474, 3.158, 17.782], [2.034, 5.611, 18.834], [8.868, 2.227, 16.109], [2.015, 10.316, 21.041], [10.763, 9.204, 20.754], [7.26, 1.229, 20.558], [2.011, 1.187, 22.51], [5.514, 5.067, 21.041], [3.761, 6.475, 20.556], [0.605, 1.343, 13.278], [9.082, 5.226, 18.971], [7.264, 7.729, 22.142], [7.258, 6.478, 20.556], [7.357, 6.323, 18.37], [10.649, 10.421, 16.964], [5.513, 5.168, 14.462], [5.515, 1.186, 22.513], [3.168, 1.332, 13.293], [7.265, 9.202, 20.754], [5.507, 5.283, 18.889], [10.752, 6.479, 20.557], [9.247, 3.808, 17.224], [1.961, 9.628, 16.974], [10.764, 3.953, 20.754], [3.764, 2.48, 22.141], [2.026, 4.315, 17.054], [5.514, 6.436, 22.512], [7.522, 4.898, 16.96], [10.664, 5.291, 16.867], [7.053, 3.303, 14.544], [3.495, 8.476, 17.942], [3.696, 10.077, 13.893], [8.874, 9.122, 16.138], [4.578, 8.782, 15.185], [3.603, 5.724, 16.619], [3.81, 6.567, 14.116], [8.283, 7.911, 14.61], [1.693, 5.933, 14.083], [5.568, 3.96, 16.37], [2.148, 3.611, 15.238]]}, "notes_on_the_results": {"known_limit": "Where our DFT code holds a lanthanide's 4f shell in the core, it uses pslibrary's PAW files with an added f projector. That projector was set by agreement with VASP, so a repeat in VASP isn't wholly independent. "}, "run_times": ["melt and quench of 2 cells with the learned potential PET-MAD, 64 runs (154 atoms): 2,997 to 4,966 s each on 4 vCPUs (AMD EPYC, Intel Xeon).", "r²SCAN relaxation in our DFT code, 128 runs (154 atoms): 98 to 805 s each on 16 vCPUs (AMD EPYC, Intel Xeon).", "HSE06 single point in our DFT code, 4 runs (154 atoms): 372 to 585 s each on 16 vCPUs (AMD EPYC)."]}